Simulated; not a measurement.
{"film": "amorphous In–Zn oxide (In:Zn = 1:5)", "defect": "one added H", "method": "Plane-wave PAW DFT in VASP 6.6.1, with the potentials In_d, Ga_d_GW, Zn, O and H, at 450 eV, in a periodic amorphous cell of about 72 metal atoms, made self-consistent at the one k-point (¼, ¼, ¼). Each run begins with a rough one in PBEsol, which in a charged cell gives a BRMIX warning, as it starts from neutral atoms. Every run is a single point at a structure that r²SCAN relaxed in our DFT code, in a cell that a learned potential had quenched. A defect's structure is a minimum from a search about one site. It needn't be the lowest there, nor its charge the stable one. The cell has one defect for about 100 O, and a uniform background cancels any charge. Its O are matched to the perfect film's by the least movement, which also names any vacant site, and a distance from the defect is from the nearest of that site and its H. r²SCAN and LAK are meta-GGAs, and HSE06 is a screened hybrid. A quadrupole coupling, as NMR sees it, is C_Q = eQV_zz/h, where V_zz is the largest principal value in size of the electric field gradient at the nucleus, with the atoms at rest and no spin. η is that tensor's asymmetry, from 0 to 1, and near 1 the sign of C_Q means little. Q is 2.85783 for ²H, −25.58 for ¹⁷O, 772 for ¹¹⁵In, 107 for ⁷¹Ga and 122 for ⁶⁷Zn, in mb (Pyykkö, Mol. Phys. 116, 1328, 2018), the last good to 8%. The cores are frozen, so their polarisation is left out. The atoms described are any H, any hydroxyl's O, the nearest metal to any H on metal and, where electrons are trapped, the nearby metal or pair of metals whose spheres gain most s electrons in r²SCAN. Beside an H, those must also match the metals that hold the electrons in our DFT code. If that leaves no O or no metal, the most changed one is added, which is that within 4 Å whose 1s level the defect moves most, up or down. In, Ga and Zn count as bonded to O within 2.65, 2.35 and 2.5 Å, and to H within 2.45, 2.2 and 2.25, and H to O within 1.3.", "film's_making": "The film is modelled by 6 cubic, periodic and stoichiometric cells of 150 atoms, with no surface and no hydrogen of their own. A learned potential cooled each from a melt, at 30 K/ps from 1,900 to 700 K, at no pressure. Most compositions were cooled more slowly, but those like this one then tend to crystallise. 2 more of this film's cells were dropped for beginning to crystallise. r²SCAN relaxed the cells to zero pressure, though a cube keeps a shear stress of about 1 GPa, and aged them: it put a vacancy (neutral, and +2) or a proton at each O, or a hydride beside each metal atom, relaxed, undid that and relaxed again, and kept any form that was over 0.04 eV lower with no O–O or metal–metal bond. A wider search can still find lower ones. A sputtered or ALD film isn't made so, and its structure may differ.", "known_errors": "Against PySCF's r²SCAN with all electrons in 11 small molecules, the gradients at In, Ga and Zn were on average 10 to 12% too small with the usual potentials, and 2 to 4% with semicore ones, which free the next s and p shells. With either they were about 4% too small at O, and 3% too large at H. In four cells of amorphous InGaZnO₄, semicore potentials raised In's by 10%, Ga's by 9% and Zn's by 4%. No value here is corrected for that. In five defects' cells with the usual potentials, a cutoff of 600 eV or four k-points moved an element's in r²SCAN by under 1% on average. No larger cell was tried, and no second code has repeated a film.", "lab_check": "Against seven measured couplings of Zn, Ga and O in crystalline oxides and hydroxides, r²SCAN's median miss was 20%, which misses our bar of 15%, LAK's 20% and HSE06's 18%. r²SCAN's were 20 to 26% too small at three Ga, 43% at the one Zn, and up to 17% too large at three O. With semicore potentials, which we tried afterwards, its median miss was 18%. We found none at In or H, or in a film.", "series": "Quadrupole couplings: added H atoms in amorphous In–Zn oxide (In:Zn = 1:5)", "cell": {"name": "cell 1, site 141", "atoms_with_no_defect": "In12 Zn60 O78", "side_Å": 12.31, "film's_density_g/cm³": 5.92}, "charge": "+1", "hydrogen_is": "a hydroxyl", "atoms_within_4_Å_of_the_defect_or_described_below,_by_their_numbers_in_this_cell,_xyz_in_Å": "H 150: 0.00 0.00 0.00; O 110: 0.21 0.96 0.13; O 115: -0.39 -1.62 -0.63; Zn 25: -0.33 1.69 -1.66; O 141: 2.61 -0.64 -0.32; In 10: 2.42 1.35 0.29; Zn 22: -2.50 -0.87 -0.96; Zn 55: -0.35 2.22 1.68; In 2: 1.63 -2.36 0.44; O 86: -1.99 0.74 -2.07; Zn 52: -1.41 -2.66 0.78; O 119: -2.81 -1.37 1.11; O 84: -1.14 1.04 3.15; Zn 68: -2.65 0.09 2.33; O 96: 0.51 1.04 -3.35; O 140: 1.92 -1.59 2.59; In 5: 0.06 -2.66 -2.42; O 127: 1.56 3.00 1.22; O 133: 0.20 -3.39 1.63; O 95: 0.11 3.55 -1.37; Zn 19: 2.00 -0.16 -3.28", "about_this_form": ["The film doesn't go back once this defect is undone, so its changes include a lasting rearrangement."], "nuclei": [{"nucleus": "²H of atom 150", "is": "a hydroxyl's H", "neighbours_(and_how_many_O_each_metal_has)": "nearest O at 0.991 and 1.79 Å; its O has Zn at 2.01 Å (4 O), Zn at 2.08 Å (5 O), In at 2.25 Å (5 O)", "C_Q_MHz": {"r²SCAN": 0.218, "LAK": 0.217, "HSE06": 0.219}, "η": {"r²SCAN": 0.02, "LAK": 0.02, "HSE06": 0.02}}, {"nucleus": "¹⁷O of atom 110", "is": "a hydroxyl's O", "neighbours_(and_how_many_O_each_metal_has)": "Zn at 2.01 Å (4 O), Zn at 2.08 Å (5 O), In at 2.25 Å (5 O); H at 0.991 Å", "from_the_defect_Å": 0.99, "in_the_perfect_film": "Zn at 1.98 Å (4 O), Zn at 1.98 Å (5 O), Zn at 2.10 Å (4 O), In at 2.22 Å (5 O)", "moved_from_there_Å": 0.84, "in_the_perfect_film_in_r²SCAN": {"C_Q_MHz": 1.94, "η": 0.52}, "C_Q_MHz": {"r²SCAN": -4.64, "LAK": -4.82, "HSE06": -4.73}, "η": {"r²SCAN": 0.26, "LAK": 0.25, "HSE06": 0.23}}, {"nucleus": "¹¹⁵In of atom 10", "is": "the most changed metal within 4 Å", "neighbours": "O at 2.08, 2.10, 2.14, 2.16 and 2.25 Å; nearest metal In at 3.16 Å", "from_the_defect_Å": 2.79, "in_the_perfect_film": "O at 2.04, 2.09, 2.09, 2.10 and 2.60 Å; nearest metal Zn at 2.92 Å", "moved_from_there_Å": 0.6, "in_the_perfect_film_in_r²SCAN": {"C_Q_MHz": 284, "η": 0.31}, "C_Q_MHz": {"r²SCAN": -224, "LAK": -223, "HSE06": -236}, "η": {"r²SCAN": 0.3, "LAK": 0.3, "HSE06": 0.3}}], "other_atoms_within_4_Å": {"columns": "the atom (and its neighbours), its distance from the defect in Å, C_Q in MHz in the perfect film in r²SCAN, the same here in r²SCAN, LAK and HSE06, and η here in r²SCAN", "rows": ["O 115 (In2Zn2) 1.79 3.40 2.92 2.80 3.03 0.73", "Zn 25 (4 O) 2.39 25.3 18.6 19.0 19.0 0.79", "O 141 (In3) 2.70 3.40 3.93 -3.68 4.13 0.99", "Zn 22 (5 O) 2.81 11.7 11.1 11.3 11.0 0.87", "Zn 55 (5 O) 2.81 -20.4 7.4 7.6 7.5 0.52", "In 2 (6 O, was 5 O) 2.90 288 -267 -264 -281 0.55", "O 86 (In2Zn2) 2.96 1.62 1.24 1.17 1.27 0.14", "Zn 52 (4 O) 3.11 26.6 23.2 23.6 23.8 0.38", "O 119 (Zn4) 3.32 1.54 1.55 1.41 1.64 0.70", "O 84 (InZn3) 3.50 5.26 5.11 4.71 5.38 0.31", "Zn 68 (4 O) 3.53 29.3 29.7 30.2 30.3 0.46", "O 96 (InZn3) 3.54 -2.45 -2.26 -2.22 -2.32 0.75", "O 140 (InZn3) 3.59 2.49 1.46 1.38 1.56 0.51", "In 5 (5 O) 3.60 103 -171 -170 -184 0.20", "O 127 (InZn3) 3.60 -2.72 -2.10 -1.92 -2.27 0.47", "O 133 (InZn3) 3.77 -2.92 2.70 -2.74 2.80 0.99", "O 95 (Zn4) 3.81 3.01 -3.07 -2.95 -3.15 0.39", "Zn 19 (4 O) 3.84 -25.0 -24.2 -24.6 -25.6 0.73"]}, "run_times": ["r²SCAN ground state, with core levels and field gradients, in VASP, 2 runs (150 to 151 atoms): 357 to 479 s each on 16 vCPUs (AMD EPYC).", "LAK ground state, with core levels and field gradients, in VASP (151 atoms): 544 s on 16 vCPUs (Intel Xeon).", "HSE06 ground state, with core levels and field gradients, in VASP (151 atoms): 2,119 s on 16 vCPUs (AMD EPYC)."]}